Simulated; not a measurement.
{"series": "Responses to fields and strains: ZrO2 with 2n Sc on cation sites and n anion vacancies, in a cell of 32 formula units, as a (001) film at +2% strain", "what_changes": "the number n", "about": "These values are gathered from the members' own records, and the series may have further members that aren't given here. A pair of members is compared in the methods that have both. The methods disagree on it if two put it in opposite orders, each by more than any stated margin, and it's otherwise too close to tell if one is within that margin. Signs are counted likewise. A percentage is null where the mean size is within the margin. Agreement between methods doesn't show that they're right.", "quantities": [{"quantity": "the polar phase's static permittivity normal to the film", "methods_and_checks": ["DFT, for one domain at 0 K, from structures that the learned potential PET-MAD proposed. Each functional has its own relaxations. Against measurements, the static permittivity of stress-free cells in r²SCAN+rVV10 had errors of −31 to +145% (8 values) in HfO2 and its alloys and −11 to +27% (6 values) in ZrO2 and its alloys."], "members": [{"member": "n = 0 (Zr32O64)", "r²SCAN+rVV10": 28.6, "r²SCAN": 29.8, "PBEsol": 29.5, "LDA": 27.0}, {"member": "n = 1 (Zr30Sc2O63)", "r²SCAN+rVV10": 29.0, "r²SCAN": 30.1, "PBEsol": 29.9, "LDA": 27.5}, {"member": "n = 2 (Zr28Sc4O62)", "note": "In r²SCAN+rVV10 and r²SCAN the polar cell lies 25 to 28% of the way from the pure phase to the tetragonal phase, so its piezoelectric constants can be far from an undistorted one's.", "r²SCAN+rVV10": 37.8, "r²SCAN": 37.7, "PBEsol": 37.4, "LDA": 39.6}], "agreement": {"margin": 0.4, "all methods": {"on_each_member's_sign": {"agree": 3, "disagree": 0}, "on_each_pair's_order": {"agree": 2, "disagree": 0, "too_close_to_tell": 1}}, "r²SCAN against r²SCAN+rVV10": {"on_each_member's_sign": {"agree": 3, "disagree": 0}, "on_each_pair's_order": {"agree": 2, "disagree": 0, "too_close_to_tell": 1}, "mean_difference": 0.733, "mean_absolute_difference_as_percent_of_the_mean_size": 2.5, "mean_absolute_difference_in_changes_between_members_as_percent_of_their_mean_size": 14.1}, "PBEsol against r²SCAN+rVV10": {"on_each_member's_sign": {"agree": 3, "disagree": 0}, "on_each_pair's_order": {"agree": 2, "disagree": 0, "too_close_to_tell": 1}, "mean_difference": 0.467, "mean_absolute_difference_as_percent_of_the_mean_size": 2.3, "mean_absolute_difference_in_changes_between_members_as_percent_of_their_mean_size": 14.1}, "LDA against r²SCAN+rVV10": {"on_each_member's_sign": {"agree": 3, "disagree": 0}, "on_each_pair's_order": {"agree": 2, "disagree": 0, "too_close_to_tell": 1}, "mean_difference": -0.433, "mean_absolute_difference_as_percent_of_the_mean_size": 5.1, "mean_absolute_difference_in_changes_between_members_as_percent_of_their_mean_size": 37.0}}}, {"quantity": "the polar phase's e33, in C/m²", "methods_and_checks": ["DFT, for one domain at 0 K, from structures that the learned potential PET-MAD proposed. Each functional has its own relaxations. Signs are for an axis along the polarisation, as counted from the fluorite structure. This quantity wasn't checked against measurements in HfO2 or ZrO2."], "members": [{"member": "n = 0 (Zr32O64)", "r²SCAN+rVV10": -2.28, "r²SCAN": -2.16, "PBEsol": -2.19, "LDA": -2.35}, {"member": "n = 1 (Zr30Sc2O63)", "r²SCAN+rVV10": -2.05, "r²SCAN": -1.95, "PBEsol": -1.99, "LDA": -2.12}, {"member": "n = 2 (Zr28Sc4O62)", "note": "In r²SCAN+rVV10 and r²SCAN the polar cell lies 25 to 28% of the way from the pure phase to the tetragonal phase, so its piezoelectric constants can be far from an undistorted one's.", "r²SCAN": -1.48, "PBEsol": -1.54, "LDA": -1.5}]}, {"quantity": "the polar phase's d33 with its plane clamped, in pm/V", "methods_and_checks": ["DFT, for one domain at 0 K, from structures that the learned potential PET-MAD proposed. Each functional has its own relaxations. Signs are for an axis along the polarisation, as counted from the fluorite structure. This quantity wasn't checked against measurements in HfO2 or ZrO2."], "members": [{"member": "n = 0 (Zr32O64)", "r²SCAN+rVV10": -6.64, "r²SCAN": -6.19, "PBEsol": -6.59, "LDA": -6.95}, {"member": "n = 1 (Zr30Sc2O63)", "r²SCAN+rVV10": -5.94, "r²SCAN": -5.64, "PBEsol": -5.99, "LDA": -6.22}, {"member": "n = 2 (Zr28Sc4O62)", "note": "In r²SCAN+rVV10 and r²SCAN the polar cell lies 25 to 28% of the way from the pure phase to the tetragonal phase, so its piezoelectric constants can be far from an undistorted one's. The polar phase's softest strain has a modulus of 36 GPa in r²SCAN+rVV10, 27 GPa in r²SCAN, 33 GPa in PBEsol and 47 GPa in LDA, so the constants d that involve it are uncertain.", "r²SCAN": -4.51, "PBEsol": -4.65, "LDA": -3.99}]}, {"quantity": "the tetragonal phase's static permittivity normal to the film, with its fourfold axis in the film's plane", "methods_and_checks": ["DFT, for one domain at 0 K, from structures that the learned potential PET-MAD proposed. Each functional has its own relaxations. Against measurements, the static permittivity of stress-free cells in r²SCAN+rVV10 had errors of −31 to +145% (8 values) in HfO2 and its alloys and −11 to +27% (6 values) in ZrO2 and its alloys."], "members": [{"member": "n = 0 (Zr32O64)", "note": "In every method the tetragonal cell has distorted with the cell's own period, and only 0% of the Hf and Zr that could have eight bonds keep them. That can halve its permittivity.", "r²SCAN+rVV10": 20.3, "r²SCAN": 20.7, "LDA": 19.7}, {"member": "n = 2 (Zr28Sc4O62)", "note": "In every method the tetragonal cell has distorted with the cell's own period, and only 0% of the Hf and Zr that could have eight bonds keep them. That can halve its permittivity.", "r²SCAN+rVV10": 19.5, "r²SCAN": 19.5, "LDA": 19.1}], "agreement": {"margin": 0.2, "all methods": {"on_each_member's_sign": {"agree": 2, "disagree": 0}, "on_each_pair's_order": {"agree": 1, "disagree": 0}}, "r²SCAN against r²SCAN+rVV10": {"on_each_member's_sign": {"agree": 2, "disagree": 0}, "on_each_pair's_order": {"agree": 1, "disagree": 0}, "mean_difference": 0.2, "mean_absolute_difference_as_percent_of_the_mean_size": 1.0, "mean_absolute_difference_in_changes_between_members_as_percent_of_their_mean_size": 50.0}, "LDA against r²SCAN+rVV10": {"on_each_member's_sign": {"agree": 2, "disagree": 0}, "on_each_pair's_order": {"agree": 1, "disagree": 0}, "mean_difference": -0.5, "mean_absolute_difference_as_percent_of_the_mean_size": 2.5, "mean_absolute_difference_in_changes_between_members_as_percent_of_their_mean_size": 25.0}}}, {"quantity": "the monoclinic phase's static permittivity normal to the film, with its long axis (when stress-free) in the film's plane and its twofold axis in the film's plane", "methods_and_checks": ["DFT, for one domain at 0 K, from structures that the learned potential PET-MAD proposed. Each functional has its own relaxations. Against measurements, the static permittivity of stress-free cells in r²SCAN+rVV10 had errors of −31 to +145% (8 values) in HfO2 and its alloys and −11 to +27% (6 values) in ZrO2 and its alloys."], "members": [{"member": "n = 0 (Zr32O64)", "r²SCAN+rVV10": 22.2, "r²SCAN": 22.6, "PBEsol": 23.3, "LDA": 22.0}, {"member": "n = 1 (Zr30Sc2O63)", "r²SCAN+rVV10": 21.4, "r²SCAN": 21.9, "PBEsol": 22.5, "LDA": 21.2}, {"member": "n = 2 (Zr28Sc4O62)", "r²SCAN+rVV10": 20.7, "r²SCAN": 21.2, "PBEsol": 21.7, "LDA": 20.5}], "agreement": {"margin": 0.2, "all methods": {"on_each_member's_sign": {"agree": 3, "disagree": 0}, "on_each_pair's_order": {"agree": 3, "disagree": 0}}, "r²SCAN against r²SCAN+rVV10": {"on_each_member's_sign": {"agree": 3, "disagree": 0}, "on_each_pair's_order": {"agree": 3, "disagree": 0}, "mean_difference": 0.467, "mean_absolute_difference_as_percent_of_the_mean_size": 2.2, "mean_absolute_difference_in_changes_between_members_as_percent_of_their_mean_size": 6.7}, "PBEsol against r²SCAN+rVV10": {"on_each_member's_sign": {"agree": 3, "disagree": 0}, "on_each_pair's_order": {"agree": 3, "disagree": 0}, "mean_difference": 1.07, "mean_absolute_difference_as_percent_of_the_mean_size": 5.0, "mean_absolute_difference_in_changes_between_members_as_percent_of_their_mean_size": 6.7}, "LDA against r²SCAN+rVV10": {"on_each_member's_sign": {"agree": 3, "disagree": 0}, "on_each_pair's_order": {"agree": 3, "disagree": 0}, "mean_difference": -0.2, "mean_absolute_difference_as_percent_of_the_mean_size": 0.9, "mean_absolute_difference_in_changes_between_members_as_percent_of_their_mean_size": 0.0}}}]}